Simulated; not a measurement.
{"formula": "LaAu2ZnAl2", "space_group": "P-3m1", "property": "plasma frequency and Fermi velocity", "method": {"name": "r²SCAN", "program": "The DFT code and BoltzTraP2 26.3.1", "known_error": "In our tests on 28 metals, its plasma frequencies missed the measured ones by 13% in the median and were mostly too high, most of all in the magnets Fe and FeSn, at 1.7 and 2.6 times the measured."}, "notes": ["BoltzTraP2 interpolated the bands from 211 irreducible k-points. The sums over the Fermi surface are at 300 K, without spin–orbit coupling. The plasma frequency is Drude's, unscreened. All electrons are taken to have one mean free path λ, which isn't calculated. Correlations that make electrons heavier are left out."], "values": {"plasma_frequency_eV": 5.09, "rms_fermi_velocity_1e5_m_per_s": 6.18, "resistivity_times_mean_free_path_1e-16_ohm_m2": 12.7, "lowest_plasma_frequency_eV": 3.6, "highest_plasma_frequency_eV": 5.68, "resistivity_times_mean_free_path_along_best_axis_1e-16_ohm_m2": 10.7, "resistivity_times_mean_free_path_along_worst_axis_1e-16_ohm_m2": 20.2}, "structure": {"cell": {"a": 4.398, "c": 7.206}, "sites": [["La", "1a", 0, 0, 0], ["Au", "2d", "1/3", "2/3", 0.2935], ["Zn", "1b", 0, 0, 0.5], ["Al", "2d", "1/3", "2/3", 0.6752]], "relaxed_in": "r²SCAN", "starting_structure": "a calculated one from the Alexandria database"}, "ground_state": {"method": "r²SCAN", "program": "dft", "energy_above_hull_meV_per_atom": 104, "magnetic_order": "none"}, "notes_on_the_results": {"notes": ["The plasma frequency is 5.68 eV in the ab plane and 3.60 along c, with a root mean square of 5.09. On their own k-mesh, these sums have 0.52 states per eV and atom at the Fermi level.", "The resistivity times λ is 10.7 × 10⁻¹⁶ Ω m² in the ab plane and 20.2 along c, with a harmonic mean of 12.7."]}, "run_times": {"this_property": ["r²SCAN single point with band energies, 2 runs (6 atoms, 450 k-points): 10 s (bands at 82 k-points) and 15 s (bands at 211 k-points) on 4 vCPUs (AMD EPYC).", "r²SCAN single point with band energies (6 atoms, 450 k-points, bands at 320 k-points): 8 s on 16 vCPUs (AMD EPYC).", "BoltzTraP2, band interpolation and Boltzmann transport, 2 runs (6 atoms, 5 bands): 11 s (82 irreducible k-points) and 11 s (211 irreducible k-points) on 4 vCPUs (AMD EPYC).", "Together these used 5.3 vCPU-minutes."]}}